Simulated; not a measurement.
{"formula": "K7BaY2B15O30", "space_group": "R32", "property": "point defect", "of": {"defect": "Tb on Y's site"}, "method": {"name": "r²SCAN supercell at one k-point, searched from several starting structures in PBEsol, corrected for its size, and set against HSE06's band edges, with the 4f electrons of Tb held in the core, as many as Tb³⁺ has", "program": "VASP 6.6.1, with our DFT code for the band edges and the permittivity, and pydefect 0.10.1 for the correction", "known_error": "This sort of defect wasn't checked systematically, but donors' levels deeper than 0.1 eV were 0.4 eV from measured ones on average, and anion vacancies' 0.6 eV; any level at which the 4f shell of Tb gains or loses an electron is missing, and so is any charge that needs one; formation energies were 0.5 eV off for Schottky and Frenkel pairs, nearly all in halides, and a like calculation of neutral oxygen vacancies was 0.8 eV off."}, "notes": ["Charges from +2 to −2 were calculated, in a supercell of 110 atoms whose images lie 13.0 Å apart. There, at one mean-value k-point, away from Γ, VASP relaxed 15 defect structures with PBEsol, and then, with r²SCAN, the best at each charge that the defect held. A relaxation stops, often at its first step in the second functional, once it is predicted to gain under 4 meV more in the first or 8 meV in the second, and that gain is counted. One that runs out of steps may have up to 50 meV left. The size correction (after Kumagai and Oba) uses a static permittivity of 6.3 to 7.7 by axis.", "An electron that might trap itself beside it wasn't sought. Only the nearest neighbours are listed, so longer bonds may be left out.", "The remaining notes are on the crystal's structure and ground state.", "The gap in r²SCAN is typically 20 to 30% too narrow, by our tests."], "caution": "Some of these results are doubtful; see the notes after them.", "values": {"stable_charges": null, "transition_levels": null, "formation_energy_with_fermi_level_at_valence_band_top_eV": null, "formation_energy_with_fermi_level_in_mid_gap_eV": null}, "structure": {"cell": {"a": 13.005, "c": 15.849}, "sites": [["K", "3a", 0, 0, 0], ["K", "9d", 0.4888, 0, 0], ["K", "9e", 0.4656, 0, 0.5], ["Ba", "3b", 0, 0, 0.5], ["Y", "6c", 0, 0, 0.2685], ["B", "9d", 0.7484, 0, 0], ["B", "18f", 0.0795, 0.544, 0.2874], ["B", "18f", 0.1006, 0.8711, 0.1297], ["O", "18f", 0.005, 0.8167, 0.0756], ["O", "18f", 0.0082, 0.4746, 0.2203], ["O", "18f", 0.0364, 0.5974, 0.3406], ["O", "18f", 0.0367, 0.1455, 0.6314], ["O", "18f", 0.0639, 0.1671, 0.1955]], "relaxed_in": "r²SCAN", "starting_structure": "a measured one from the Crystallography Open Database"}, "ground_state": {"method": "r²SCAN", "program": "our DFT code", "energy_above_hull_meV_per_atom": 4, "magnetic_order": "none"}, "notes_on_the_results": {"notes": ["The band edges are HSE06's, by our DFT code, 6.2 eV apart. Aligned by the mean electrostatic potential, HSE06's valence-band top lies 0.85 eV below r²SCAN's, and its conduction-band bottom 0.33 eV above r²SCAN's, whose gap is 5.00 eV with the supercell's settings. Unless it is said below, a deep level stays put while those edges move, so its depth changes by that edge's shift.", "The defect's levels aren't settled, since at a charge of +2, +1 and −1 a run didn't finish or didn't settle.", "The study goes on without counting those runs of the defect, so none of the numbers below is settled. That leaves no calculated state at a charge of +2 and −1, though one there may be stable. It may lie far lower, so any formation energy below may be far too high, and any charge beyond those that were calculated is a guess. As the Fermi level rises through the gap, the defect's charge goes from +1 to 0. (+1/0) lies 1.20 eV above the valence-band top and 4.97 eV below the conduction-band bottom: its hole traps itself on a single O (one with 1 B, 2 K and 1 Tb neighbours). That comes from the closed shell's own orbital, counted from the band edge, which avoids the self-interaction that spreads such a carrier. This level moves with that edge, so HSE06's shift is no part of its depth. This study doesn't try the perfect crystal, which may trap a hole as deeply by itself.", "At a charge of 0, it has 6 O at 2.22 to 2.34 Å, where Y had 6 O at 2.22 to 2.33 Å. At a charge of +1 the defect has the trapped hole. 81% of its orbital is on one O. The O's bond to B, of 1.33 Å, lengthens by 0.05 Å, its bond to Tb, of 2.22 Å, lengthens by 0.23 Å, and its 2 bonds to K, of 2.82 to 2.88 Å, lengthen by 0.30 Å. The O moves 0.23 Å relative to those neighbours.", "Formation energy, not settled: 0.10 eV with the Fermi level in mid-gap (−1.10 eV at the valence-band top and 0.10 eV at the conduction-band bottom), under the conditions of growth that favour the defect most, with chemical potentials, counted from the elements at 0 K, of −8.47 eV for Tb and −8.40 eV for Y, in equilibrium with solid YBO₃ from the Materials Project and solid TbBO₃ (structure by analogy). Where the energy is below zero, the defect would form until it had moved the Fermi level. The competing phases have Tb only as trivalent, so a real phase with another valence could raise the defect's least cost. These energies put the crystal 4 meV per atom above its competing phases of other formulas, which is within the functional's error, so it is taken as level with them, which narrows the chemical potentials' range or fixes them.", "At a charge of +1 the defect can capture an electron from the conduction-band bottom, which frees 4.97 eV. Its luminescence isn't settled, since its levels aren't, so these numbers are only for information. The atoms then move, by 5.1 amu^½ Å in mass-weighted distance, and give 1.57 eV to phonons, so the emission peaks at 3.41 eV. Of that relaxation, 0.45 eV is the correction for the cell's size, mostly for the ions' polarisation beyond it. The motion and its forces are only those within the cell. By the forces that set off that motion, the phonons' mean energy is 98 meV, and so the Huang–Rhys factor is 16. That makes the band 0.92 eV wide at half its height in the cold, and 0.94 eV at 300 K. The two states' parabolas cross 1.8 eV up, which is the classical barrier to capture without light. Any error in HSE06's gap passes into these energies.", "At a charge of +2, +1 and −1 at least one starting structure didn't settle, or rearranged the whole cell, and is left out. The 4f electrons of Tb are held in the core, so any band edge, level or trapping that they would bring is left out."]}, "run_times": {"this_property": ["Our DFT code, r²SCAN single point (55 atoms, 3×3×3 k-mesh): 13 s on 16 vCPUs (Intel Xeon).", "Our DFT code, HSE06 single point (55 atoms, 2×2×2 k-mesh): 1.7 min on 16 vCPUs (AMD EPYC).", "Our DFT code, r²SCAN single point with band energies (55 atoms, 32 k-points, bands at 4 k-points): 26 s on 16 vCPUs (Intel Xeon).", "Our DFT code, r²SCAN DFPT Γ-point phonons, permittivity and Born charges with their ground state (55 atoms, 3×3×3 k-mesh, further k-points of its own for the field's response): 8.7 min on 16 vCPUs (Intel Xeon).", "pydefect, finite-size charge corrections, 14 runs: 2 to 3 s each on 4 vCPUs, summing to 29 s.", "Its runs, timed or not, include those on the perfect crystal, and any on an element, but not those behind its hull of competing phases."]}}